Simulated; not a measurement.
{"defect": "interstitial H", "place": "3.9 Å into the GaN from interface 1, the Ga face, (0001), of GaN under Al₂SiO₅", "stack": "Al₂SiO₅ on GaN(0001)", "series": ["interstitial H in a stack of Al₂SiO₅ on GaN(0001), by its depth at interface 1, the Ga face, (0001), of GaN under Al₂SiO₅"], "model": "The clean cell has 275 atoms and is 11.5 × 11.5 Å in the plane. It repeats 13 Å of GaN and 11 Å of amorphous Al₂SiO₅, with no vacuum. The cell is a periodic stack of 13 Å of GaN(0001), at its own r²SCAN lattice in the plane, and 11 Å of amorphous Al₂SiO₅, of about 2.8 g/cm³. The channel's two faces have 14 Ga–O, 7 N–Al, 5 N–Si, 3 N–H and 1 Ga–H bonds. The film has just enough oxygen to close every shell. The learned potentials NEP89 and PET-MAD melted the film and cooled it over about 110 ps, with restraints that kept the faces' chosen bonds, the layers and a small dipole, and kept it from crystallising. It was chosen from several such quenches for a clean gap and a weak field in the channel, in r²SCAN. r²SCAN made and undid 12 defects in it, to let it settle, and relaxed its atoms and its period. A real interface has many local structures, and this is only one model.", "method": "Plane-wave PAW DFT in our DFT code, with waves that fade out about a cutoff of 510 eV and end at 561, the one k-point (¼, ¼, ¼) and 0.01 eV of Gaussian smearing. The meta-GGA r²SCAN and the screened hybrid HSE06 each relaxed all the atoms, at a fixed lattice. The learned potential PET-MAD, which knows no charge, relaxed 70 starts near this site and proposed 28 forms. Rough neutral single points, and then the relaxed states' orbitals, suggested which charges could be stable with the Fermi level between about -0.2 and 3.5 eV on HSE06's scale below. No charge past ±4 was tried, nor past ±2 in a cell that differs from the clean one only by an O atom or an added H. r²SCAN relaxed the likeliest forms, and some that were built by rule, with the charge +1, 0 or −1. In each charge that it held, it also relaxed any new form among the lowest two that another learned potential found from those forms and 32 or more distortions. That search had two rounds, whose starts and forms are counted together, repeats included. The second had more and other distortions, and handed up to twice as many forms to r²SCAN. HSE06 relaxed the lowest of them and further starts, with the charge +1, 0 or −1. Each charge's lowest state was then solved again, in every functional, with a free spin and a search for lower electronic states. A charge counts only if it stays at the defect. Its periodic images are removed by this study's own solution of Komsa and Pasquarello's model, with a Gaussian charge and a fitted dipole between layers of calculated permittivity, lined up at the far atoms. As a check, HSE06 relaxed each state again in a cell of twice the area, without that search. A layer's band edges are calculated apart, in the same functional on a k-mesh, and lined up by the potential at its inner atoms. They are the bulk material's, and lack a thin layer's confinement, though a monolayer's are those of the lone sheet. A crystal's have r²SCAN's shift from spin–orbit coupling, which nothing else has, and a glass's lie in the tails of its bands. No energy has vibrations or temperature.", "known_errors": "Against 10 measured levels of dangling bonds at Si and SiC under SiO₂, HSE06 was 0.58 eV off on average (28% of the gap). That failed our check, as it did no better between like cases than predicting no change. On Si its +1/0 levels were on average 0.31 eV too low (28%), and its 0/−1 levels 0.13 eV too high (12%). On SiC those of a C adatom over a second-layer C, which may not be the measured centre, were 2.01 eV too high (62%). On the hollow site, which was tried afterwards, its +1/0 level was 0.43 eV too low (13%), and its 0/−1 level 0.92 eV too high (28%). Against 46 measured levels of main-group defects in bulk crystals, placed in the middle of such stacks' channels, HSE06 gave a value for 43, and was 0.13 eV off on average (7% of the gap). That missed our marks, but beat predicting no change between like cases. Against 24 measured levels of transition metals placed likewise, HSE06 was 0.18 eV off on average (13% of the gap). That passed our check. Against 9 measured levels in insulators, which are less surely assigned, HSE06 gave a value for 7, and was 0.54 eV off on average (8% of the insulator's calculated gap), mostly too low. That missed our marks, but beat predicting no change between like cases. Against 36 measured valence offsets at insulators, HSE06 was 0.73 eV off on average (36% of their size), mostly too low. That missed our marks, but beat predicting no change between like cases. HSE06's isotropic hyperfine couplings were a median of 22% from 9 measured ones. That missed our marks, but beat predicting no change between like cases. A 4×4 k-mesh moved r²SCAN's formation energies of seven defects by up to 0.03 eV (about 1%) in a stack on Si that is 12 Å wide, and a Si vacancy's by 0.18 eV (about 5%) in one of 11 Å. The search for forms had one round unless the method says two, and it can miss a lower one, above all in a glass. After one round, a harder search put some charge over 0.1 eV lower in r²SCAN in 18 of 70 random defects, by 0.55 eV on average (19% of those formation energies) and up to 1.3. After two, a third round did so in 8 of 50 others, by 0.47 eV on average (23% of those formation energies) and up to 1.0. A state with fewer than two unpaired electrons had our DFT code's light search for lower electronic states, and its standard one lowered none of 180 such states. In 139 defects, VASP's r²SCAN levels on the same structures differed by 0.02 eV on average (0.8% of the first layer's HSE06 gap).", "notes": ["In HSE06's charge 0 the H is no atom or hydride, but still a proton on an anion, and each electron beyond charge +1 lies on the stack's own atoms beside it.", "In charge −1 it lies 2.7 Å into the GaN from interface 1, the Ga face, (0001), of GaN under Al₂SiO₅.", "At a level outside the gap of GaN, one of the two charges would in time give its carrier to those bands. It stays at the defect here, since this thin cell's gap is wider or its own atoms hold it."], "conventions": "Edges, levels and orbitals count from each functional's own valence edge of GaN, where that layer comes nearest to the defect. A formation energy has the Fermi level there, and exchanges atoms with H₂ molecules. Atoms keep their numbers in the clean stack. The near atoms' places count from the defect's centre, with z across the layers. Each is at its periodic image nearest that, so a bond may cross the cell's edge. An IAO charge is an atom's charge in our DFT code's intrinsic atomic orbitals. A distortion includes any shift of whole layers against each other, which so small a cell can exaggerate.", "band_edges_eV": {"HSE06": {"GaN": {"valence": 0.0, "conduction": 3.21}, "amorphous Al₂SiO₅": {"valence": -0.78, "conduction": 4.93}}, "HISS": {"GaN": {"valence": 0.0, "conduction": 4.06}, "amorphous Al₂SiO₅": {"valence": -1.03, "conduction": 5.73}}, "TASK": {"GaN": {"valence": 0.0, "conduction": 3.11}, "amorphous Al₂SiO₅": {"valence": -0.62, "conduction": 5.9}}, "r²SCAN": {"GaN": {"valence": 0.0, "conduction": 2.36}, "amorphous Al₂SiO₅": {"valence": -0.52, "conduction": 4.1}}, "G₀W₀ from HSE06, in the bulk crystal, on HSE06's scale, with no like correction to the defect's levels": {"known_error": "G₀W₀'s edges aren't shown to be better than the hybrids'. It has no vertex terms or vibrations, its gap of Si is 1.41 eV, or 26% over the 1.12 measured at room temperature, and a start from r²SCAN made seven crystals' gaps 6 to 15% narrower.", "GaN": {"valence": -0.8, "conduction": 3.11}}}, "lowest held charges as the Fermi level rises through the gap of GaN": {"HSE06": ["+1", "−1"], "HISS": ["+1", "−1"], "TASK": ["+1", "−1"], "r²SCAN": ["+1", "−1"]}, "charge_transition_levels": [{"charges": "+1/0", "eV": {"HSE06": 3.53, "HISS": 4.0, "TASK": 3.22, "r²SCAN": 2.85}, "against GaN": {"over the conduction edge": ["HSE06", "TASK", "r²SCAN"], "in the gap": ["HISS"]}, "in_HSE06": {"both_charges_can_be_the_lowest": false, "mass_weighted_distortion_angstrom_root_u": 8.9, "note": "The two charges differ in their bonds, so the distortion and any relaxation energy include that rebonding, which may have a barrier.", "from the edges of GaN, eV": {"over_valence": 3.53, "under_conduction": -0.31}, "from the edges of amorphous Al₂SiO₅, eV": {"over_valence": 4.31, "under_conduction": 1.41}, "at the fixed atoms of charge 0": {"vertical_level_eV": 2.29, "relaxation_energy_eV": 1.23}, "eV in a cell of twice the area": 3.47}}, {"charges": "+1/−1", "eV": {"HSE06": 2.84, "HISS": 3.33, "TASK": 2.39, "r²SCAN": 2.23}, "against GaN": {"in the gap": ["HSE06", "HISS", "TASK", "r²SCAN"]}, "in_HSE06": {"both_charges_can_be_the_lowest": true, "mass_weighted_distortion_angstrom_root_u": 7.4, "note": "The two charges differ in their bonds, so the distortion and any relaxation energy include that rebonding, which may have a barrier.", "from the edges of GaN, eV": {"over_valence": 2.84, "under_conduction": 0.37}, "from the edges of amorphous Al₂SiO₅, eV": {"over_valence": 3.63, "under_conduction": 2.09}, "eV in a cell of twice the area": 2.82}}, {"charges": "0/−1", "eV": {"HSE06": 2.16, "HISS": 2.66, "TASK": 1.56, "r²SCAN": 1.61}, "against GaN": {"in the gap": ["HSE06", "HISS", "TASK", "r²SCAN"]}, "in_HSE06": {"both_charges_can_be_the_lowest": false, "mass_weighted_distortion_angstrom_root_u": 6.0, "note": "The two charges differ in their bonds, so the distortion and any relaxation energy include that rebonding, which may have a barrier.", "from the edges of GaN, eV": {"over_valence": 2.16, "under_conduction": 1.05}, "from the edges of amorphous Al₂SiO₅, eV": {"over_valence": 2.94, "under_conduction": 2.77}, "at the fixed atoms of charge −1": {"vertical_level_eV": 1.05, "relaxation_energy_eV": 1.11}, "eV in a cell of twice the area": 2.18}}], "U = E(q+1) + E(q−1) − 2E(q), in eV, by q": {"0": {"HSE06": -1.37, "HISS": -1.34, "TASK": -1.66, "r²SCAN": -1.24}}, "charge_states": [{"charge": "+1", "formation_energy_eV": {"HSE06": -0.76, "HISS": -1.16, "r²SCAN": -0.18}, "in_HSE06": {"net_spin_moment_mu_B": 0, "atoms": [{"atom": "H276", "bonds_angstrom": {"N98": 1.008}, "iao_charge": 0.24}, {"atom": "Ga83", "bonds_angstrom": {"N69": 1.871, "N62": 1.872, "N65": 1.886}, "bond_angles_degrees": [118.8, 119.4, 121.9], "iao_charge": 0.87, "iao_charge_in_the_clean_stack": 0.86}, {"atom": "N98", "bonds_angstrom": {"H276": 1.008, "Ga107": 1.947, "Ga110": 1.956, "Ga114": 1.962}, "bond_angles_degrees": [94.9, 105.5, 110.4, 114.0, 114.3, 115.5], "iao_charge": -0.79, "iao_charge_in_the_clean_stack": -0.85}], "new_bonds_angstrom": {"N98–H276": 1.01}, "broken_bonds_angstrom": {"Ga83–N98": 2.95}, "largest_move_of_a_host_atom_angstrom": {"within 5 Å": 0.71, "beyond": 0.05}, "included_correction_for_periodic_images_eV": 0.09, "near_atoms_angstrom": {"N94": [-0.13, -0.47, -0.15], "Ga110": [0.21, 1.28, 0.65], "Ga79": [-0.13, -0.49, -2.1], "Ga109": [1.19, -1.77, 0.46], "Ga119": [-1.91, -1.02, 0.43], "H276": [1.85, 1.65, -0.87], "N98": [2.02, 1.76, 0.11], "N91": [-1.05, 2.54, -0.14], "N125": [0.25, 1.33, 2.62], "N65": [0.29, 1.29, -2.8], "Ga139": [-0.13, -0.53, 3.05], "N134": [-1.87, -1.02, 2.36], "N124": [1.2, -1.78, 2.39], "N97": [2.95, -1.27, -0.2], "N105": [-3.24, 0.26, -0.19], "Ga114": [3.41, 0.45, 0.55], "Ga83": [2.1, 1.8, -2.83], "Ga107": [2.51, 3.6, 0.52], "N69": [3.43, 0.48, -2.87], "N62": [2.52, 3.63, -2.85]}}, "change of HSE06's formation energy in a cell of twice the area, eV": 0.03, "higher_forms_without_the_electronic_search": {"HSE06": [{"eV_higher": 0.08, "net_spin_moment_mu_B": 0, "new_bonds_angstrom": {"Ga79–H276": 1.94, "N94–H276": 1.01}, "broken_bonds_angstrom": {"Ga79–N94": 2.81}}], "r²SCAN": [{"eV_higher": 0.07, "net_spin_moment_mu_B": 0, "new_bonds_angstrom": {"Ga79–H276": 1.92, "N94–H276": 1.01}, "broken_bonds_angstrom": {"Ga79–N94": 2.8}}, {"eV_higher": 0.16, "net_spin_moment_mu_B": 0, "new_bonds_angstrom": {"N94–H276": 1.02, "Ga110–H276": 1.9}, "broken_bonds_angstrom": {"N94–Ga110": 2.74}}, {"eV_higher": 0.25, "net_spin_moment_mu_B": 0, "new_bonds_angstrom": {"N97–H276": 1.03}}]}}, {"charge": "0", "formation_energy_eV": {"HSE06": 2.76, "HISS": 2.84, "r²SCAN": 2.68}, "in_HSE06": {"net_spin_moment_mu_B": 1, "atoms": [{"atom": "H276", "bonds_angstrom": {"N94": 1.038, "Ga110": 1.813}, "bond_angles_degrees": [177.2], "iao_charge": 0.21}, {"atom": "Ga110", "bonds_angstrom": {"H276": 1.813, "N91": 1.955, "N98": 1.956, "N125": 1.985}, "bond_angles_degrees": [95.3, 96.6, 111.1, 111.2, 117.8, 119.6], "iao_charge": 0.6, "iao_charge_in_the_clean_stack": 0.85}, {"atom": "N94", "bonds_angstrom": {"H276": 1.038, "Ga79": 1.907, "Ga119": 1.918, "Ga109": 1.926}, "bond_angles_degrees": [95.9, 96.8, 102.0, 117.2, 118.1, 118.7], "iao_charge": -0.82, "iao_charge_in_the_clean_stack": -0.85}], "new_bonds_angstrom": {"N94–H276": 1.04, "Ga110–H276": 1.81}, "broken_bonds_angstrom": {"N94–Ga110": 2.85}, "largest_move_of_a_host_atom_angstrom": {"within 5 Å": 0.53, "beyond": 0.14}, "hirshfeld_spins": {"Ga110": 0.3, "N94": 0.14, "N125": 0.09, "H276": 0.07}, "hyperfine_couplings_MHz": [{"atom": "Ga110", "isotope": "Ga-69", "isotropic": 2042.5, "principal_values": [1945.7, 1946.8, 2235.1]}, {"atom": "H276", "isotope": "H-1", "isotropic": -51.0, "principal_values": [-89.1, -88.0, 24.2]}, {"atom": "N94", "isotope": "N-14", "isotropic": 58.7, "principal_values": [50.2, 50.2, 75.6]}, {"atom": "N125", "isotope": "N-14", "isotropic": 57.9, "principal_values": [53.7, 54.1, 65.8]}], "localised_orbitals": [{"eV": 2.63, "spin": "up", "filling": 1.0, "share_on_the_near_atoms": 0.83, "largest_shares": {"Ga110": 0.21, "H276": 0.2, "N94": 0.12, "N125": 0.1}}], "included_correction_for_periodic_images_eV": 0.0, "near_atoms_angstrom": {"H276": [0.0, 0.0, 0.0], "N94": [-0.24, -0.93, -0.4], "Ga110": [0.37, 1.6, 0.77], "Ga109": [1.22, -1.88, 0.43], "Ga119": [-1.98, -1.08, 0.4], "Ga79": [-0.17, -0.59, -2.27], "N98": [2.09, 1.84, -0.14], "N91": [-1.05, 2.61, -0.12], "Ga139": [-0.09, -0.44, 2.96], "N65": [0.28, 1.25, -2.74], "N134": [-1.85, -0.98, 2.33], "N125": [0.32, 1.48, 2.75], "N124": [1.2, -1.75, 2.35], "N97": [2.94, -1.26, -0.21], "N105": [-3.24, 0.27, -0.21], "Ga114": [3.35, 0.51, 0.5], "Ga83": [2.05, 1.78, -2.1]}}, "change of HSE06's formation energy in a cell of twice the area, eV": -0.02, "higher_forms_without_the_electronic_search": {"HSE06": [{"eV_higher": 0.2, "net_spin_moment_mu_B": 1}], "r²SCAN": [{"eV_higher": 0.05, "net_spin_moment_mu_B": 1, "new_bonds_angstrom": {"Ga83–H276": 1.8, "N98–H276": 1.06}, "broken_bonds_angstrom": {"Ga83–N98": 2.85}}, {"eV_higher": 0.19, "net_spin_moment_mu_B": 1}]}}, {"charge": "−1", "formation_energy_eV": {"HSE06": 4.92, "HISS": 5.49, "r²SCAN": 4.29}, "in_HSE06": {"net_spin_moment_mu_B": 0, "atoms": [{"atom": "H276", "bonds_angstrom": {"Ga110": 1.739, "Ga114": 1.886, "Ga109": 1.937}, "bond_angles_degrees": [103.0, 108.7, 108.7], "iao_charge": -0.24}], "new_bonds_angstrom": {"Ga109–H276": 1.94, "Ga110–H276": 1.74, "Ga114–H276": 1.89}, "largest_move_of_a_host_atom_angstrom": {"within 5 Å": 0.16, "beyond": 0.06}, "localised_orbitals": [{"eV": 1.39, "spin": "both", "filling": 1.0, "share_on_the_near_atoms": 0.81, "largest_shares": {"H276": 0.35, "N98": 0.08, "N94": 0.08, "N125": 0.06}}], "included_correction_for_periodic_images_eV": 0.11, "near_atoms_angstrom": {"N94": [-0.21, -0.51, -0.25], "Ga110": [0.41, 1.2, 0.57], "H276": [1.56, 0.08, 1.22], "Ga109": [1.2, -1.68, 0.48], "Ga119": [-1.92, -1.01, 0.41], "Ga79": [-0.16, -0.5, -2.15], "N91": [-1.01, 2.51, -0.12], "N98": [2.09, 1.87, -0.24], "N125": [0.25, 1.38, 2.65], "Ga139": [-0.08, -0.5, 3.01], "N65": [0.3, 1.29, -2.78], "N134": [-1.85, -1.01, 2.35], "N97": [2.98, -1.29, -0.24], "N124": [1.2, -1.83, 2.43], "N105": [-3.26, 0.27, -0.19], "Ga114": [3.26, 0.49, 0.53], "Ga83": [2.07, 1.81, -2.15]}}, "change of HSE06's formation energy in a cell of twice the area, eV": -0.01, "higher_forms_without_the_electronic_search": {"r²SCAN": [{"eV_higher": 0.05, "net_spin_moment_mu_B": 0, "new_bonds_angstrom": {"Ga76–H276": 1.83, "Ga77–H276": 1.82, "Ga83–H276": 1.84}}, {"eV_higher": 0.09, "net_spin_moment_mu_B": 0, "new_bonds_angstrom": {"Ga76–H276": 1.78, "Ga79–H276": 1.84, "Ga90–H276": 1.84}}, {"eV_higher": 0.16, "net_spin_moment_mu_B": 0, "new_bonds_angstrom": {"Ga79–H276": 1.82, "Ga82–H276": 1.84, "Ga83–H276": 1.79}}, {"eV_higher": 0.21, "net_spin_moment_mu_B": 0, "new_bonds_angstrom": {"Ga82–H276": 1.8, "Ga86–H276": 1.83, "Ga87–H276": 1.81}}, {"eV_higher": 1.47, "net_spin_moment_mu_B": 0, "new_bonds_angstrom": {"N94–H276": 1.06, "Ga110–H276": 1.79}, "broken_bonds_angstrom": {"N94–Ga110": 2.84}}, {"eV_higher": 1.63, "net_spin_moment_mu_B": 0, "new_bonds_angstrom": {"Ga83–H276": 1.77, "N98–H276": 1.08}, "broken_bonds_angstrom": {"Ga83–N98": 2.84}}]}}], "agreement_of_the_functionals": {"formation_energies_of_one_sign": "3 of 3"}, "run_times": ["r²SCAN relaxation in our DFT code, 28 runs (275 to 276 atoms): 105 to 1,240 s each on 16 vCPUs (AMD EPYC, AMD EPYC 9755, Intel Xeon).", "search of the defect's forms with the learned potential PET-MAD, 2 runs (276 atoms): 472 to 584 s each on 16 vCPUs (AMD EPYC).", "r²SCAN single point with a search for lower states in our DFT code, 5 runs (275 to 276 atoms): 134 to 680 s each on 16 vCPUs (AMD EPYC, Intel Xeon).", "r²SCAN rough single points on the proposed forms in our DFT code, 5 runs (276 atoms): 95 to 347 s each on 16 vCPUs (AMD EPYC, AMD EPYC 9755, Intel Xeon).", "relaxations with a learned potential, and not DFT, 6 runs (276 atoms): 9 to 17 s each on one shared H100.", "HSE06 relaxation in our DFT code, 4 runs (275 to 276 atoms): 426 to 657 s each on 16 vCPUs (AMD EPYC, AMD EPYC 9755, Intel Xeon).", "HSE06 single point with a search for lower states in our DFT code (275 atoms): 43 s on one H200.", "HSE06 relaxation in our DFT code, 2 runs (276 atoms): 420 to 1,094 s each on 32 vCPUs (AMD EPYC, Intel Xeon).", "HSE06 single point with a search for lower states in our DFT code, 5 runs (276 atoms): 675 to 5,199 s each on 32 vCPUs (AMD EPYC, Intel Xeon).", "HISS single point with a search for lower states in our DFT code, 3 runs (276 atoms): 1,359 to 3,887 s each on 32 vCPUs (Intel Xeon).", "HISS single point with a search for lower states in our DFT code (275 atoms): 75 s on one H100.", "TASK single point with a search for lower states in our DFT code, 4 runs (275 to 276 atoms): 131 to 919 s each on 16 vCPUs (AMD EPYC, Intel Xeon).", "HSE06 relaxation in our DFT code (550 atoms): 34 s on one H200.", "HSE06 relaxation in our DFT code, 3 runs (551 atoms): 44 to 78 s each on one H100."]}